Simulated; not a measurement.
{"formula": "Na2Mg(SO4)2·16H2O", "space_group": "P-1", "property": "relaxed structure and formation energy", "method": {"name": "r²SCAN+rVV10", "program": "dft", "known_error": "On molecular and organic crystals with hydrogen in our tests, none with a Hubbard U, it put 14 formation energies 0.1 eV per atom below their measured enthalpies, and made volumes 5% too small, on average. Its competing phases and elements may have used any of our builds. Put on one zero, their energies agreed within 0.13 meV per atom in nine of ten, but about one magnetic run in fifty ended in another state."}, "notes": ["The hull is built from a list of measured and predicted phases of these elements, in the same method. Most of those were relaxed by a learned potential and then loosely by DFT, which in a few left the potential's cell as it was.", "The formation energy leaves out zero-point energy, which matters with so much hydrogen.", "A label such as H1 counts that element's sites, in the structure's order.", "The formation energy is relative to bcc Na, hcp Mg, H₂ molecules, orthorhombic S₈ and O₂ molecules.", "Our list of phases has no other structure of this formula, so none was compared.", "The gap in r²SCAN+rVV10 is typically 20 to 30% too narrow, by our tests."], "structure": {"cell": {"a": 6.492, "b": 6.547, "c": 14.309, "alpha": 87.62, "beta": 79.43, "gamma": 65.73}, "sites": [["Na", "2i", 0.2503, 0.9476, 0.5494], ["Mg", "1a", 0, 0, 0], ["H", "2i", 0.0825, 0.9651, 0.8065], ["H", "2i", 0.144, 0.0712, 0.1662], ["H", "2i", 0.1736, 0.1979, 0.7229], ["H", "2i", 0.1841, 0.576, 0.667], ["H", "2i", 0.2055, 0.762, 0.3691], ["H", "2i", 0.1846, 0.5485, 0.9694], ["H", "2i", 0.1993, 0.5959, 0.0732], ["H", "2i", 0.2033, 0.997, 0.3492], ["H", "2i", 0.214, 0.422, 0.8344], ["H", "2i", 0.3223, 0.3722, 0.5401], ["H", "2i", 0.2878, 0.3315, 0.4399], ["H", "2i", 0.356, 0.0964, 0.9204], ["H", "2i", 0.4052, 0.9926, 0.7275], ["H", "2i", 0.4303, 0.5674, 0.642], ["H", "2i", 0.443, 0.8333, 0.9148], ["H", "2i", 0.4486, 0.4203, 0.85], ["S", "2i", 0.2387, 0.3927, 0.2449], ["O", "2i", 0.0116, 0.4883, 0.7543], ["O", "2i", 0.0253, 0.0533, 0.1394], ["O", "2i", 0.1179, 0.6632, 0.0213], ["O", "2i", 0.1603, 0.9086, 0.3992], ["O", "2i", 0.2538, 0.0359, 0.7109], ["O", "2i", 0.296, 0.5911, 0.6144], ["O", "2i", 0.3003, 0.1484, 0.2512], ["O", "2i", 0.2961, 0.4754, 0.3271], ["O", "2i", 0.3267, 0.9697, 0.9481], ["O", "2i", 0.3318, 0.254, 0.4972], ["O", "2i", 0.3346, 0.3594, 0.8723], ["O", "2i", 0.3688, 0.4343, 0.1552]], "relaxed_in": "r²SCAN+rVV10", "before_relaxation": {"source": "a measured one from the Crystallography Open Database", "space_group": "P-1", "cell": {"a": 6.559, "b": 6.628, "c": 14.441, "alpha": 87.46, "beta": 79.68, "gamma": 65.85}, "sites": [["Na", "2i", 0.2484, 0.9483, 0.5499], ["Mg", "1a", 0, 0, 0], ["H", "2i", 0.07, 0.966, 0.808], ["H", "2i", 0.154, 0.052, 0.165], ["H", "2i", 0.175, 0.198, 0.724], ["H", "2i", 0.188, 0.581, 0.667], ["H", "2i", 0.198, 0.767, 0.369], ["H", "2i", 0.202, 0.564, 0.967], ["H", "2i", 0.202, 0.603, 0.072], ["H", "2i", 0.204, 0.989, 0.349], ["H", "2i", 0.224, 0.428, 0.831], ["H", "2i", 0.286, 0.377, 0.539], ["H", "2i", 0.288, 0.351, 0.443], ["H", "2i", 0.347, 0.1, 0.919], ["H", "2i", 0.398, 0.994, 0.73], ["H", "2i", 0.425, 0.562, 0.642], ["H", "2i", 0.446, 0.844, 0.915], ["H", "2i", 0.457, 0.409, 0.847], ["S", "2i", 0.2389, 0.3925, 0.2447], ["O", "2i", 0.008, 0.4899, 0.7537], ["O", "2i", 0.0307, 0.0495, 0.1377], ["O", "2i", 0.1216, 0.6675, 0.0202], ["O", "2i", 0.1614, 0.9057, 0.3996], ["O", "2i", 0.2517, 0.039, 0.7102], ["O", "2i", 0.293, 0.5923, 0.6141], ["O", "2i", 0.2977, 0.1529, 0.2533], ["O", "2i", 0.3004, 0.475, 0.3243], ["O", "2i", 0.3213, 0.9745, 0.9464], ["O", "2i", 0.3324, 0.2516, 0.4952], ["O", "2i", 0.3352, 0.3641, 0.8709], ["O", "2i", 0.3641, 0.4302, 0.1551]]}}, "values": {"formation_energy_eV_per_atom": -1.288, "energy_above_hull_meV_per_atom": 3, "cohesive_energy_eV_per_atom": 3.8, "band_gap_eV": 5.87, "gap_is_direct": false, "least_direct_gap_eV": 5.9, "density_g_per_cm3": 1.68, "volume_Å3_per_atom": 8.93, "magnetic_order": "none", "dimensions_of_bonding": 1, "is_polar": false, "nearest_neighbours_Å": {"H–O": 0.97, "S–O": 1.48, "Mg–O": 2.04, "Na–O": 2.34}, "neighbours": {"Na": "6 O at 2.34 to 2.45 Å [NaO₆ octahedron, angles 81 to 106°]", "Mg": "6 O (4 at 2.04 and 2 at 2.09 Å) [MgO₆ octahedron]", "H1, H2, H3, H4, H5, H6, H7, H8, H9, H10, H11, H12, H13, H14, H15 and H16": "1 O at 0.97 to 0.98 Å, facing 1 O at 1.75 to 1.92 Å (O–H···O 162 to 178°)", "S": "4 O at 1.48 Å", "O1, O7, O8 and O12": "1 S at 1.48 Å", "O2, O3 and O9": "2 H at 0.97 to 0.98 Å (105 to 108° apart) and 1 Mg at 2.04 to 2.09 Å", "O4 and O10": "2 H at 0.97 to 0.98 Å (104 to 105° apart) and 2 Na at 2.34 to 2.45 Å (Na–O–Na 97 to 98°)", "O5 and O6": "2 H at 0.98 Å (105 to 106° apart) and 1 Na at 2.40 to 2.41 Å", "O11": "2 H at 0.97 and 0.98 Å (108° apart)"}, "shortest_distances_of_other_pairs_Å": {"Na–Na": 3.58}, "lowest_mixture_of_other_formulas": [{"formula": "Na2Mg(SO4)2·10H2O", "space_group": "P2_1/c", "share_of_atoms": 0.705, "formation_energy_eV_per_atom": -1.385}, {"formula": "H2O", "space_group": "R-3", "share_of_atoms": 0.295, "formation_energy_eV_per_atom": -1.067, "structure_is_from": "the Materials Project"}], "energy_above_that_mixture_meV_per_atom": 3}, "measured": ["Measured at 298 K: a = 6.559 Å, b = 6.628 Å, c = 14.441 Å, α = 87.46°, β = 79.68° and γ = 65.85° (Leftwich et al., American Mineralogist, 2013; COD 1557974). The relaxed volume is 3.3% smaller. In the measured cell, the relaxed fractional coordinates put every atom but H within 0.05 Å of its measured place, and every H within 0.23 Å. A measured place of H is often rough, above all where it was found with X-rays, which hardly see H and put it too near the atom that it is bonded to.", "Measured: volume 9.23 Å³/atom (298 K, diffraction)."], "notes_on_the_results": {"notes": ["DFT reaches this structure both by itself and after a learned potential has taken the relaxation's first steps. No distortion of lower symmetry was looked for, except any that an order of spins or orbitals brings, so the crystal may be unstable against one.", "Through its 6 O, Na shares edges with 2 Na. Through its 6 O, Mg shares no corner. Through its 4 O, S shares no corner.", "The strongest bonds, judged by their lengths, form chains and separate MgO₆H₁₂, SO₄ and H₂O groups, and the shortest contact between those is H–O at 1.75 Å. Between atoms other than H it is O–O at 2.72 Å.", "The relaxed crystal is itself among the listed phases, one from the Materials Project, and the Materials Project or the COD lists a sample in its space group.", "No moments survive from a start with parallel spins.", "The band gap is indirect, from the zone-boundary point k = (0.5, 0.5, 0.5) to Γ. The least direct gap lies at Γ. Here k is in the reciprocal axes of the conventional cell."]}, "run_times": {"relaxation_and_ground_state": ["The learned potential PET-MAD, first guess at the structure, which DFT may not use (61 atoms): 34 s on 4 vCPUs (AMD EPYC).", "r²SCAN+rVV10 single point, 2 runs (61 atoms, 24 k-points, spin-polarised): 18 to 19 s each on 16 vCPUs (AMD EPYC).", "r²SCAN+rVV10 relaxation, 3 runs (61 atoms): from 16 s (12 k-points, 6 steps) to 33 s (24 k-points, 8 steps) on 16 vCPUs (AMD EPYC), summing to 69 s.", "r²SCAN+rVV10 single point with band energies, 2 runs (61 atoms, 24 k-points): 15 s (bands at 30 k-points) and 28 s (bands at 75 k-points) on 16 vCPUs (AMD EPYC).", "Together these used 42 vCPU-minutes."]}}